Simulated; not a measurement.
{"formula": "Cu2CdGeTeSe3", "space_group": "Cm", "property": "surface energy and band edges", "of": {"face": "(0 0 1)", "terminations": ["half a plane of Cu, with 2 Se at 1.21 Å beneath it as cut", "half a plane of Cu, with TeSe at 1.34 Å beneath it as cut"]}, "method": {"name": "r²SCAN+rVV10 on a slab, with HSE06 for the band edges that are marked so", "program": "dft", "known_error": "In our tests on ten faces, ionisation energies were on average 0.4 eV off in HSE06 and 0.8 in r²SCAN, and up to 1.1 and 1.7 too low (MgO), and seven faces' affinities 0.3 and 0.4 eV off on average, and up to 0.9 and 1.2; the surface energy is untested."}, "notes": ["The cut leaves half of one plane on each side, and a face that ends in a whole plane can have very different values.", "The cut breaks 8.8 Cu–Se (2.40 to 2.41 Å) and 2.9 Cu–Te (2.54 Å) bonds per nm², for the two new faces together.", "The slab's two sides differ, so its energy and stress are their means, and any pair of numbers is in the order of the terminations.", "The slab is bare and stoichiometric. A learned potential (PET-OMat) chose its cut and starting positions, from which r²SCAN+rVV10 relaxed it, with its middle held. A reconstruction may have been missed.", "The remaining notes are on the crystal's structure and ground state.", "The ground state's two gaps alone don't show whether spin–orbit coupling has inverted the bands.", "r²SCAN+rVV10 puts Cu's and Ag's filled d levels too high, so such a compound's gap is typically 0.6 to 1.1 eV too narrow, and can close."], "caution": "Some of these results are doubtful; see the notes after them.", "structure": {"cell": {"a": 8.29, "b": 8.259, "c": 6.937, "beta": 125.91}, "sites": [["Cu", "4b", 0, 0.2365, 0], ["Cd", "2a", 0.4921, 0, 0.4749], ["Ge", "2a", 0.978, 0, 0.4824], ["Te", "2a", 0.3632, 0, 0.7678], ["Se", "2a", 0.8868, 0, 0.7536], ["Se", "4b", 0.3545, 0.2704, 0.2157]], "relaxed_in": "r²SCAN+rVV10", "starting_structure": "a calculated one from the Open Quantum Materials Database", "slab": {"atoms": 32, "thickness_A": 22.5, "surface_cell": {"a": 5.85, "b": 5.85, "gamma": 90.2}}}, "values": {"mean_surface_energy_J_per_m2": 0.44, "ionisation_energy_eV": [4.91, 4.58], "electron_affinity_eV": [4.77, 4.44], "ionisation_energy_hse06_eV": [5.31, 4.94], "electron_affinity_hse06_eV": [4.51, 4.14], "mean_tensile_surface_stress_averaged_over_directions_N_per_m": 0.2, "outer_atoms_move_out_from_slab_middle_A": [{"Cu": -1.13}, {"Cu": -1.22}]}, "ground_state": {"method": "r²SCAN+rVV10", "program": "dft", "energy_above_hull_meV_per_atom": 17, "magnetic_order": "none"}, "notes_on_the_results": {"notes": ["Relaxing moves Cu atoms by up to 1.2 Å, so the values are of a face that has rearranged, and may no longer end as it was cut.", "The values leave out spin–orbit coupling, which takes the crystal's gap from 0.14 to 0.07 eV, and can move both band edges. If it inverts the bands, the real face may have states that cross the gap."]}, "run_times": {"this_property": ["The learned potential PET-OMat, first guess at the structure, which DFT may not use (8 atoms): 13 s on 4 vCPUs (AMD EPYC).", "The learned potential PET-OMat, screening and relaxations of candidate slabs, 3 runs (at most 128 atoms): from 42 s (1 face) to 2.7 min (13 faces) on 16 vCPUs, summing to 4.6 min.", "r²SCAN+rVV10 single point, 27 runs: from 23 s (24 atoms, 9 k-points, cell with vacuum) to 8.9 min (64 atoms, 50 k-points, cell with vacuum) on 16 vCPUs (AMD EPYC), summing to 63 min.", "r²SCAN+rVV10 single point, 4 runs: from 29 s (8 atoms, 150 k-points) to 51 s (24 atoms, 9 k-points, cell with vacuum) on 4 vCPUs (AMD EPYC), summing to 2.6 min.", "r²SCAN+rVV10 relaxation in a fixed cell, 13 runs (cell with vacuum): from 42 s (32 atoms, 16 k-points, 5 steps) to 18 min (64 atoms, 21 k-points, 15 steps) on 16 vCPUs (AMD EPYC), summing to 41 min.", "r²SCAN+rVV10 single point with band energies, 2 runs (cell with vacuum): 4.7 min (64 atoms, 15 k-points, bands at 17 k-points) and 5.1 min (32 atoms, 25 k-points, bands at 38 k-points) on 16 vCPUs.", "r²SCAN+rVV10 single point with band energies, 2 runs (8 atoms, bands at 1 k-point): 18 s (75 k-points) and 20 s (100 k-points) on 4 vCPUs (AMD EPYC).", "HSE06 single point with band energies, 2 runs (8 atoms, 75 k-points): 33 s (bands at 5 k-points) and 47 s (bands at 3 k-points) on 16 vCPUs (AMD EPYC).", "HSE06 single point, 4 runs: from 76 s (8 atoms, 75 k-points) to 18 min (24 atoms, 9 k-points, cell with vacuum) on 16 vCPUs (AMD EPYC), summing to 44 min.", "HSE06 single point, 2 runs (48 atoms, cell with vacuum): 39 min (6 k-points) and 1.7 h (8 k-points) on 32 vCPUs (AMD EPYC).", "Together these used 119 vCPU-hours.", "These runs were for 5 cuts of its faces together."]}}